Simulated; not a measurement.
{"formula": "VO(H2PO4)2", "space_group": "P4/ncc", "property": "effective masses", "method": {"name": "r²SCAN+U without spin–orbit coupling or phonons, as the bare bands' conductivity masses, averaged over each edge's carriers at 300 K", "program": "The DFT code and BoltzTraP2 26.3.1"}, "notes": ["A carrier's mass is the harmonic mean over directions.", "The distance to the next band is the least at one k-point, among the states within 0.1 eV of the edge.", "The moments are held in their order, which a real crystal may have lost at 300 K. Another order, even of nearly the same energy, can halve or double a heavy mass.", "Values are capped at 50 mₑ. A heavier mass is only rough, and the interpolation's noise can make it far too light.", "These masses can depend strongly on the U, and with the same U two codes differed by a quarter in one of our tests. Real carriers in such a crystal may hop as small polarons, which are left out.", "The remaining notes are on the crystal's structure and ground state.", "r²SCAN+U can choose the wrong magnetic order, or give one to a crystal that really has none.", "A U can give moments to a compound with one d electron that really has none, as it does the metal SrVO₃, and VO₂, whose ions really pair."], "caution": "Some of these results are doubtful; see the notes after them.", "structure": {"origin_choice": 2, "cell": {"a": 8.981, "c": 7.835}, "sites": [["V", "4c", 0.25, 0.25, 0.1985], ["H", "16g", 0.078, 0.7125, 0.0554], ["P", "8f", 0.5402, 0.4598, 0.25], ["O", "4c", 0.25, 0.25, 0.4931], ["O", "16g", 0.0731, 0.1239, 0.7424], ["O", "16g", 0.1141, 0.6138, 0.0874]], "relaxed_in": "r²SCAN+U (U = 1 eV on V)", "starting_structure": "a measured one from the Crystallography Open Database"}, "values": {"electron_mass_mₑ": 4.2, "electron_masses_by_direction_mₑ": {"in the ab plane": "over 50", "along c": 1.5}, "electron_density_of_states_mass_mₑ": 10, "effective_density_of_conduction_states_at_300_K_per_cm3": 8.1e+20, "conduction_bottom_at": "X", "distance_to_the_next_conduction_band_of_its_spin_eV": 0.0, "hole_mass_mₑ": "over 50", "hole_masses_by_direction_mₑ": {"in the ab plane": "over 50", "along c": "over 50"}, "hole_density_of_states_mass_mₑ": 26, "effective_density_of_valence_states_at_300_K_per_cm3": 3.3e+21, "valence_top_at": "M", "distance_to_the_next_valence_band_of_its_spin_eV": 0.0}, "ground_state": {"method": "r²SCAN+U", "program": "dft", "energy_above_hull_meV_per_atom": 0, "magnetic_order": "antiferromagnetic", "kind_of_order_is_decided_in_this_method": false}, "notes_on_the_results": {"notes": ["Electrons, whose edge lies at X: 62 mₑ in the ab plane and 1.48 along c, with a harmonic mean of 4.24. Their density-of-states mass, with all bands and valleys, is 10.1 mₑ. At the edge's own wavevector, the next band of its spin lies 0.01 eV higher. Among the states within 0.1 eV of the edge, that vertical distance falls to zero.", "Holes, whose edge lies at M: 120 mₑ in the ab plane and 220 along c, with a harmonic mean of 140. Their density-of-states mass, with all bands and valleys, is 25.8 mₑ. At the edge's own wavevector, the next band of its spin lies 0.03 eV lower. Among the states within 0.1 eV of the edge, that vertical distance falls to zero.", "The gap of these bands, 2.45 eV, is well under HSE06's, 4.12, but HSE06 can overstate the gaps of such compounds, so either may be the nearer.", "The remaining notes are on the crystal's structure and ground state.", "The magnetic order is undecided, since the lowest states are too close to rank with confidence."], "on_the_method": {"known_error": "We have no test on magnets or on bands as narrow as its electrons' and holes', whose masses depend strongly on the functional and the U, and whose real carriers often hop as small polarons."}}, "run_times": {"this_property": ["r²SCAN+U single point with band energies, 5 runs (64 atoms, 72 k-points, spin-polarised): from 55 s (bands at 18 k-points) to 7.2 min (bands at 320 k-points) on 16 vCPUs (AMD EPYC), summing to 17 min.", "BoltzTraP2, band interpolation and Boltzmann transport (64 atoms, 12 bands, 146 irreducible k-points): 4 s on 4 vCPUs (Intel Xeon).", "Together these used 4.6 vCPU-hours."]}}